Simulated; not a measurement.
{"formula": "KSb", "space_group": "P2_1/c", "property": "band gap under pressure", "method": {"name": "r²SCAN+rVV10, from cells of slightly less and more volume with the shape and atoms relaxed, at 0 K", "program": "dft", "known_error": "In our tests of r²SCAN on nine mostly stiff crystals without moments, the gap's dE/d ln V was on average 1.0 eV from the measured one and its dE/dP 7 meV per GPa, though a soft crystal's error per GPa can be many times that."}, "notes": ["The slopes leave out spin–orbit coupling, which can change them.", "The remaining notes are on the crystal's structure and ground state.", "Without spin–orbit coupling, a narrow gap in r²SCAN+rVV10 of a compound of Sb, Te, Hg or Tl can be too wide as well as too narrow."], "caution": "The crystal's structure or ground state is in some doubt; see the notes after the results.", "structure": {"cell": {"a": 7.149, "b": 6.932, "c": 13.352, "beta": 115.02}, "sites": [["K", "4e", 0.2205, 0.0992, 0.3313], ["K", "4e", 0.2403, 0.6675, 0.5325], ["Sb", "4e", 0.3175, 0.1677, 0.6217], ["Sb", "4e", 0.3207, 0.5995, 0.2869]], "relaxed_in": "r²SCAN+rVV10", "starting_structure": "a measured one from the Crystallography Open Database"}, "values": {"gap_slope_with_pressure_meV_per_GPa": 63.7, "gap_slope_with_log_volume_eV": -1.14, "least_direct_gap_slope_with_log_volume_eV": -1.2, "hydrostatic_bulk_modulus_GPa": 17.8}, "ground_state": {"method": "r²SCAN+rVV10", "program": "dft", "energy_above_hull_meV_per_atom": 0, "band_gap_eV": 0.94, "band_gap_with_spin_orbit_eV": 0.91, "magnetic_order": "none"}, "notes_on_the_results": {"notes": ["With 2% less and more volume (steps of 0.02 in ln V), and the shape and atoms relaxed, the pressure changes by +0.38 and −0.34 GPa, which is a bulk modulus of 17.8 GPa. Each 1% of volume changes a by 0.39%, b by 0.28% and c by 0.33%, and the angles too.", "The r²SCAN+rVV10 gap changes by +23 meV when squeezed and by −22 meV when stretched, so dE/d ln V is −1.14 eV and dE/dP is 63.7 meV per GPa.", "The least direct gap changes by +24 meV when squeezed and by −24 meV when stretched, so its dE/d ln V is −1.20 eV and its dE/dP is 67.4 meV per GPa.", "The remaining notes are on the crystal's structure and ground state.", "Learned potentials relaxed some other structures of this formula and put them higher, and DFT didn't calculate them, so one may still be lower."]}, "run_times": {"this_property": ["r²SCAN+rVV10 relaxation in a fixed cell, 7 runs (16 atoms, 72 k-points): from 13 s (3 steps) to 32 s (4 steps) on 16 vCPUs (AMD EPYC), summing to 2.8 min.", "r²SCAN+rVV10 single point with band energies, 3 runs (16 atoms, bands at 43 k-points): from 15 s (36 k-points) to 19 s (48 k-points) on 16 vCPUs (AMD EPYC), summing to 50 s.", "Together these used 58 vCPU-minutes."]}}